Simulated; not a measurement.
{"step": "Si–Si + HF → Si–F + H–Si", "site": "a vacancy of O", "place": "6.1 Å into the amorphous SiO₂ from interface 1, the Ga face, (0001), of GaN under SiO₂", "stack": "SiO₂ on the polar faces of GaN", "series": ["the reactions of one O vacancy (at O218, a vacancy of O) in a stack of SiO₂ on the polar faces of GaN, by the reagent", "the step Si–Si + HF → Si–F + H–Si, at the O vacancy of amorphous SiO₂ in a stack of SiO₂ on the polar faces of GaN, by its depth at interface 1, the Ga face, (0001), of GaN under SiO₂"], "model": "The clean cell has 266 atoms and is 11.5 × 11.5 Å in the plane. It repeats 12 Å of GaN and 13 Å of amorphous SiO₂, with no vacuum. In the plane the GaN has r²SCAN's lattice constant (a = 3.184 Å). The film is one small, fully bonded network of about 2.3 g/cm³, which stands in for the glass. Interface 1 has 12 Ga–O bonds to the film. Interface 2 has seven N–Si and four N–Ga bonds to the film, with four Ga atoms in the film beside it. Both faces' bonding was chosen by counting electrons, to fill every bond and to offset the crystal's polarisation. The cell has one threefold Ga atom and three threefold O atoms. The cell is one of 48 networks that were annealed by switching bonds under a model of springs, with six H atoms on chosen sorts of site. The learned potential PET-MAD relaxed the lowest, and r²SCAN chose among eight for a low energy, a clean gap, a small field in the channel and a usual density. The cell was aged until 47 anneals and pushes with PET-MAD proposed nothing that r²SCAN put 0.01 eV lower. r²SCAN then relaxed its atoms and its period. A real interface has many local structures, and this is only one.", "method": "Plane-wave PAW DFT in our DFT code, with waves that fade out about a cutoff of 510 eV and end at 561, the one k-point (¼, ¼, ¼) and 0.01 eV of Gaussian smearing. A model of springs sketched routes for this step, with its possible partners and the sides from which they meet. A learned potential followed those, and proposed 2 routes. The meta-GGA r²SCAN took a single point at each one's top, and relaxed the ends of each, with all atoms free in a fixed lattice. It ran a climbing-image nudged elastic band of five inner images on 2 of them, and the one with about the lowest top is given, with a preference for the named bonds and for low ends. The screened hybrid HSE06 then relaxed that route's ends and band again. The values in the double range-separated hybrid HISS are single points on HSE06's structures. The values in r²SCAN+rVV10 and the GGA RPBE are single points on r²SCAN's structures. The periodic images of each stage's fitted dipole are removed by this study's own model of layered dielectrics. Every functional's start, top and end were solved with a search for lower electronic states. This is one step at one site of one model, and another mechanism can be lower. The energies have no vibrations, tunnelling or temperature.", "known_errors": "Against 10 measured activation energies of H₂'s reaction with dangling bonds and of the H's loss, with zero-point terms, HSE06 was 0.35 eV off on average (16% of their size). That missed our marks, but beat predicting no change between like cases. The others' mean misses were: HISS 0.36 eV (17%), r²SCAN 0.39 eV (18%). At the Si and Ge of a channel, its barriers counted from H₂ in the gas were on average 0.33 eV too low (21%), and its energies to free an H atom 0.48 eV too high (18%). Some of the measured barriers count from H₂ dissolved in the oxide, which could move that first error by 0.1 eV (6%) either way. Those are all in Si, SiGe, SiC or SiO₂, and no other material's, passivant's or step's energy was checked. In 162 cases drawn at random, a wider search from another seed found a top over 0.1 eV lower in r²SCAN for 11, by up to 1.05 eV (65% of its barrier). In 124 cases, VASP's r²SCAN barrier on the same structures differed by 0.01 eV on average (0.9%). A site alone was relaxed once from the clean stack's structure, with no search for lower forms. ", "notes": ["In HSE06 and r²SCAN an atom over 5 Å away moves by over 0.4 Å between the ends, so the energies may include a change in the stack itself.", "The two paths differ in whether Ga137–O151 changes, so some of the functionals' spread may come from that."], "conventions": "The reaction energy is the end's less the start's. Each is this route's own local minimum, with the reactants or the products side by side, and their lowest form can lie well under it. Atoms keep their numbers in the clean stack, but for added ones and the site's own H, which follow those, and z runs across the layers. Each near atom is given in one periodic image, so a bond may cross the cell's edge. An IAO charge is an atom's charge in our DFT code's intrinsic atomic orbitals.", "bonds_in_HSE06": {"broken": ["Ga137–O151", "Ga150–O153", "Si199–Si203", "F267–H268"], "formed": ["Ga144–O154", "Ga150–O243", "Si199–H268", "Si203–F267"]}, "barrier_eV": {"HSE06": 1.13, "HISS": 1.16, "r²SCAN": 1.09, "r²SCAN+rVV10": 1.11, "RPBE": 1.19}, "reverse_barrier_eV": {"HSE06": 4.06, "HISS": 4.32, "r²SCAN": 4.0, "r²SCAN+rVV10": 3.96, "RPBE": 3.89}, "reaction_energy_eV": {"HSE06": -2.93, "HISS": -3.16, "r²SCAN": -2.91, "r²SCAN+rVV10": -2.85, "RPBE": -2.69}, "eV over the neutral site alone and HF in the gas": {"start": {"HSE06": -0.02, "HISS": -0.04, "r²SCAN": -0.23, "r²SCAN+rVV10": -0.39, "RPBE": 0.27}, "top": {"HSE06": 1.11, "HISS": 1.11, "r²SCAN": 0.86, "r²SCAN+rVV10": 0.71, "RPBE": 1.47}, "end": {"HSE06": -2.95, "HISS": -3.21, "r²SCAN": -3.14, "r²SCAN+rVV10": -3.25, "RPBE": -2.42}}, "agreement_of_the_functionals": {"spread_of_the_barrier": "0.10 eV, or 9% of HSE06's barrier", "all_give_the_reaction_energy_one_sign": true}, "paths": {"HSE06": {"distance_along_it_angstrom": [0.0, 1.42, 3.04, 4.53, 5.19, 7.42, 9.32], "uncorrected_energy_eV": [0.0, 0.27, 1.13, -1.89, -2.22, -2.71, -2.93], "lengths_angstrom": {"Ga137–O151": [2.1, 2.11, 2.12, 2.13, 2.14, 2.25, 2.46], "Ga144–O154": [3.58, 3.57, 3.48, 3.37, 3.26, 2.47, 2.08], "Ga150–O153": [1.99, 2.01, 2.03, 2.04, 2.05, 2.14, 2.95], "Ga150–O243": [3.26, 3.24, 3.21, 3.19, 3.16, 3.04, 2.23], "Si199–Si203": [2.54, 2.64, 3.03, 3.77, 4.02, 4.41, 4.5], "Si199–H268": [2.55, 2.49, 1.91, 1.43, 1.44, 1.45, 1.45], "Si203–F267": [3.44, 3.13, 2.07, 1.6, 1.59, 1.57, 1.57], "F267–H268": [0.94, 0.93, 1.08, 1.84, 1.91, 2.19, 2.24]}}, "r²SCAN": {"distance_along_it_angstrom": [0.0, 1.39, 2.89, 4.42, 6.22, 7.77, 9.44], "uncorrected_energy_eV": [0.0, 0.27, 1.09, -1.84, -2.48, -2.74, -2.91], "lengths_angstrom": {"Ga144–O154": [3.58, 3.56, 3.49, 3.38, 3.07, 2.23, 2.09], "Ga150–O153": [2.0, 2.02, 2.03, 2.04, 2.08, 2.19, 2.97], "Ga150–O243": [3.26, 3.24, 3.22, 3.2, 3.14, 3.01, 2.24], "Si199–Si203": [2.54, 2.61, 3.0, 3.75, 4.24, 4.44, 4.49], "Si199–H268": [2.57, 2.44, 1.89, 1.43, 1.44, 1.45, 1.45], "Si203–F267": [3.48, 2.89, 2.12, 1.6, 1.58, 1.58, 1.58], "F267–H268": [0.94, 0.93, 1.11, 1.86, 2.04, 2.24, 2.26]}}}, "hydrogen's_vibrations_in_r²SCAN": {"moving_atoms_with_all_others_held": ["H268"], "harmonic_modes_per_cm": {"start": [571, 790, 3482], "top": ["166i", 822, 1483], "end": [838, 886, 2344]}, "zero_point_energy_to_add_eV": {"barrier": {"H": -0.157, "D": -0.111}, "reverse_barrier": {"H": -0.109, "D": -0.077}, "reaction_energy": {"H": -0.048, "D": -0.034}}}, "rates": {"about": "Estimates as (kT/h) exp(−barrier/kT), with any zero-point term above, and with no entropy or tunnelling. They are for atoms that already lie as at that end, so the supply of a reactant isn't in them. A barrier under 0.15 eV has none, nor has a path with no top between its ends, or an end that is held or that lies over a dip. The isotope ratio is from the harmonic partition functions of the modes above. An error of 0.1 eV is a factor of 18 at 125 °C, and of 6 at 400 °C.", "forward at 125 °C": {"log10_per_second": {"HSE06": 0.6, "HISS": 0.2, "r²SCAN": 1.1, "r²SCAN+rVV10": 0.9, "RPBE": -0.2}, "spread_in_decades": 1.3, "rate_over_that_with_D_for_every_moving_H": 4.3}, "forward at 400 °C": {"log10_per_second": {"HSE06": 5.9, "HISS": 5.6, "r²SCAN": 6.2, "r²SCAN+rVV10": 6.0, "RPBE": 5.4}, "spread_in_decades": 0.8, "rate_over_that_with_D_for_every_moving_H": 2.5}, "reverse at 125 °C": {"log10_per_second": {"HSE06": -37.1, "HISS": -40.4, "r²SCAN": -36.3, "r²SCAN+rVV10": -35.8, "RPBE": -34.9}, "spread_in_decades": 5.5, "rate_over_that_with_D_for_every_moving_H": 2.7}, "reverse at 400 °C": {"log10_per_second": {"HSE06": -16.4, "HISS": -18.4, "r²SCAN": -16.0, "r²SCAN+rVV10": -15.7, "RPBE": -15.2}, "spread_in_decades": 3.2, "rate_over_that_with_D_for_every_moving_H": 1.9}}, "electrons_in_HSE06": {"gap of GaN, eV": 3.21, "start": {"iao_charges": {"F267": -0.5, "H268": 0.45, "Si199": 1.36, "Si203": 1.42}, "localised orbitals over the valence edge of GaN": [{"eV": -0.21, "spin": "both", "filling": 1.0, "largest_shares": {"Si199": 0.24, "Si203": 0.22, "O210": 0.11, "O224": 0.09}}]}, "top": {"iao_charges": {"F267": -0.5, "H268": 0.23, "Si199": 1.35, "Si203": 1.64}, "localised orbitals over the valence edge of GaN": [{"eV": 0.62, "spin": "both", "filling": 1.0, "largest_shares": {"H268": 0.24, "Si199": 0.19, "F267": 0.15, "Si203": 0.08}}]}, "end": {"iao_charges": {"F267": -0.55, "H268": -0.16, "Si199": 1.57, "Si203": 1.9}}}, "ends_in_HSE06": {"start": [{"atom": "F267", "bonds_angstrom": {"H268": 0.939}}, {"atom": "H268", "bonds_angstrom": {"F267": 0.939}}, {"atom": "Si199", "bonds_angstrom": {"O210": 1.622, "O237": 1.654, "O258": 1.674, "Si203": 2.544}, "bond_angles_degrees": [98.8, 103.3, 104.0, 111.4, 116.9, 121.6]}, {"atom": "Si203", "bonds_angstrom": {"O223": 1.612, "O235": 1.65, "O224": 1.65, "Si199": 2.544}, "bond_angles_degrees": [98.9, 103.6, 107.9, 108.0, 113.5, 124.0]}], "end": [{"atom": "F267", "bonds_angstrom": {"Si203": 1.574}}, {"atom": "H268", "bonds_angstrom": {"Si199": 1.454}}, {"atom": "Si199", "bonds_angstrom": {"H268": 1.454, "O210": 1.623, "O258": 1.627, "O237": 1.636}, "bond_angles_degrees": [107.3, 107.8, 108.5, 108.9, 110.9, 113.3]}, {"atom": "Si203", "bonds_angstrom": {"F267": 1.574, "O224": 1.616, "O223": 1.616, "O235": 1.623}, "bond_angles_degrees": [105.1, 107.6, 108.0, 110.2, 112.7, 112.8]}]}, "near_atoms_in_HSE06_angstrom": {"start": {"H268": [0.17, -1.69, -0.19], "F267": [-0.15, -1.52, -1.05], "Si199": [0.49, -0.03, 1.71], "Si203": [0.1, 1.76, -0.05], "O258": [0.97, -1.58, 1.29], "O223": [1.12, 1.68, -1.29], "O235": [-1.36, 2.05, -0.76], "O237": [-0.72, -0.29, 2.8], "O239": [-2.83, -1.1, 0.12], "O210": [1.8, 0.61, 2.42], "O224": [0.49, 3.09, 0.85], "O221": [-2.58, 1.6, 1.35], "O260": [-2.4, -0.71, -2.5], "Si207": [-2.88, 2.02, -0.19], "Si200": [2.25, -2.63, 1.15], "O219": [2.76, 0.48, -2.9], "Si178": [1.88, 1.83, -2.71], "O259": [2.39, -2.11, -2.47], "O227": [2.1, -3.39, -0.24], "Si188": [-2.16, -0.14, 3.54], "O215": [3.59, -1.72, 1.18], "Si193": [0.32, 3.76, 2.32], "Si183": [2.43, 1.88, 3.21], "Si187": [-2.5, 2.57, 2.66], "Si198": [2.01, -3.54, -1.83], "O220": [-1.57, -4.19, -0.27], "O226": [0.53, -4.12, -2.1], "O242": [-1.8, -3.3, -2.79], "O222": [-1.22, 3.55, 2.74], "O212": [1.25, 2.98, 3.38], "O154": [0.93, 2.15, -3.96], "O240": [-2.46, 1.43, 3.79], "Si189": [-1.05, -4.34, -1.82], "O243": [-3.48, 3.57, -2.97], "O153": [-1.46, 4.23, -4.53], "Ga150": [-2.41, 3.35, -6.04], "Ga144": [3.67, 1.78, -6.25], "Ga137": [2.84, 4.96, -5.99], "O151": [4.41, -5.5, -4.52]}, "top, those over 0.1 Å from the start": {"H268": [0.0, 0.0, 0.0], "F267": [-0.19, 0.04, -1.06], "Si199": [0.51, -0.2, 1.83], "Si203": [0.04, 1.94, -0.27], "O258": [1.02, -1.74, 1.57], "O223": [1.17, 2.18, -1.37], "O235": [-1.43, 2.31, -0.86], "O237": [-0.72, -0.35, 2.91], "O224": [0.42, 3.02, 0.9], "O221": [-2.51, 1.65, 1.3], "O219": [2.65, 0.51, -2.75], "Si178": [1.95, 1.96, -2.76], "O154": [1.03, 2.23, -4.04]}, "end, those over 0.1 Å from the start": {"H268": [0.08, -0.82, 0.88], "F267": [0.56, 1.0, -0.33], "Si199": [0.68, -0.88, 2.2], "Si203": [0.24, 2.48, -0.77], "O258": [1.49, -2.28, 2.35], "O223": [1.13, 2.74, -2.09], "O235": [-1.34, 2.55, -1.14], "O237": [-0.54, -0.89, 3.29], "O239": [-2.69, -1.12, 0.17], "O210": [1.72, 0.35, 2.41], "O224": [0.64, 3.45, 0.46], "O221": [-2.08, 1.65, 1.17], "O260": [-2.27, -0.69, -2.48], "Si207": [-2.66, 2.15, -0.26], "Si200": [2.63, -2.81, 1.33], "O219": [2.58, 0.55, -2.59], "Si178": [2.36, 2.09, -2.94], "O227": [2.0, -3.09, -0.12], "Si188": [-1.99, -0.31, 3.67], "O215": [3.75, -1.64, 1.25], "Si193": [0.61, 3.82, 2.05], "Si183": [2.5, 1.6, 3.07], "Si187": [-2.06, 2.48, 2.58], "Si198": [2.02, -3.46, -1.67], "O220": [-1.54, -4.22, -0.08], "O226": [0.54, -4.1, -1.9], "O242": [-1.76, -3.24, -2.57], "O222": [-0.88, 3.56, 2.61], "O212": [1.54, 2.88, 2.96], "O154": [2.07, 2.35, -4.54], "O240": [-1.96, 1.31, 3.68], "Si189": [-1.04, -4.33, -1.63], "O243": [-3.01, 3.62, -3.82], "O153": [-0.8, 4.91, -4.33], "Ga150": [-2.61, 3.27, -5.99], "Ga144": [3.42, 1.81, -6.04], "Ga137": [2.73, 4.91, -6.12], "O151": [4.43, -5.34, -4.4]}}, "other_routes_in_r²SCAN": ["Its top lies 0.13 eV over the given one's."], "run_times": ["r²SCAN relaxation in our DFT code (266 atoms): 59 s on 16 vCPUs (AMD EPYC).", "r²SCAN single point with a search for lower states in our DFT code, 5 runs (265 to 267 atoms): 184 to 356 s each on 16 vCPUs (AMD EPYC, Intel Xeon).", "sketches of the reaction's routes from a model of springs: 5 s on 2 vCPUs (AMD EPYC).", "searches for saddles and their ends with a learned potential, and not DFT (267 atoms): 121 s on one shared H100.", "r²SCAN single point in our DFT code, 2 runs (267 atoms): 58 to 70 s each on 16 vCPUs (AMD EPYC, Intel Xeon).", "r²SCAN relaxation of a reaction's end in our DFT code, 5 runs (265 to 267 atoms): 123 to 299 s each on 16 vCPUs (AMD EPYC, Intel Xeon).", "r²SCAN elastic band in our DFT code, 2 runs (267 atoms): 1,739 to 1,796 s each on 16 vCPUs (Intel Xeon, Intel Xeon 6975P-C).", "HSE06 relaxation in our DFT code (266 atoms): 371 s on 16 vCPUs (AMD EPYC).", "HSE06 single point with a search for lower states in our DFT code, 2 runs (265 to 266 atoms): 38 to 41 s each on one H200.", "HSE06 relaxation of a reaction's end in our DFT code, 2 runs (267 atoms): 473 to 510 s each on 16 vCPUs (AMD EPYC 9755, Intel Xeon 6975P-C).", "HSE06 elastic band in our DFT code (267 atoms): 3,538 s on 32 vCPUs (Intel Xeon).", "HSE06 single point with a search for lower states in our DFT code, 3 runs (267 atoms): 856 to 1,873 s each on 32 vCPUs (AMD EPYC, Intel Xeon).", "HSE06 relaxation of a reaction's end in our DFT code (265 atoms): 18 s on one H200.", "HISS single point with a search for lower states in our DFT code, 3 runs (267 atoms): 785 to 2,012 s each on 32 vCPUs (AMD EPYC, Intel Xeon).", "HISS single point with a search for lower states in our DFT code (266 atoms): 93 s on one H200.", "HISS single point with a search for lower states in our DFT code (265 atoms): 60 s on one H100.", "RPBE single point with a search for lower states in our DFT code, 5 runs (265 to 267 atoms): 136 to 166 s each on 16 vCPUs (AMD EPYC, Intel Xeon).", "r²SCAN+rVV10 single point with a search for lower states in our DFT code, 5 runs (265 to 267 atoms): 172 to 329 s each on 16 vCPUs (AMD EPYC, Intel Xeon).", "r²SCAN displacements of hydrogen in our DFT code, 3 runs (267 atoms): 265 to 465 s each on 16 vCPUs (AMD EPYC, Intel Xeon)."]}